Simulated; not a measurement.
{"formula": "CuMg3O4", "space_group": "Cmmm", "property": "effective masses", "method": {"name": "r²SCAN without spin–orbit coupling or phonons, as the bare bands' conductivity masses, averaged over each edge's carriers at 300 K", "program": "The DFT code and BoltzTraP2 26.3.1", "known_error": "We have no test on magnets, whose masses depend strongly on the functional."}, "notes": ["A carrier's mass is the harmonic mean over directions.", "The distance to the next band is the least at one k-point, among the states within 0.1 eV of the edge.", "The moments are held in their order, which a real crystal may have lost at 300 K. Another order, even of nearly the same energy, can halve or double a heavy mass.", "Values are capped at 50 mₑ. A heavier mass is only rough, and the interpolation's noise can make it far too light.", "The remaining notes are on the crystal's structure and ground state.", "r²SCAN can choose the wrong magnetic order, or give one to a crystal that really has none."], "caution": "Some of these results are doubtful; see the notes after them.", "structure": {"cell": {"a": 6.068, "b": 8.168, "c": 3.023}, "sites": [["Cu", "2a", 0, 0, 0], ["Mg", "2b", 0.5, 0, 0], ["Mg", "4f", 0.25, 0.25, 0.5], ["O", "4h", 0.267, 0, 0.5], ["O", "4i", 0, 0.2416, 0]], "relaxed_in": "r²SCAN", "starting_structure": "a calculated one from the Alexandria database"}, "values": {"electron_mass_mₑ": 1.9, "electron_masses_by_direction_mₑ": {"along a": 1.1, "along c": 2.1, "along b": 5.4}, "electron_density_of_states_mass_mₑ": 1.8, "effective_density_of_conduction_states_at_300_K_per_cm3": 5.9e+19, "distance_to_the_next_conduction_band_of_its_spin_eV": 2.72, "hole_mass_mₑ": 1.8, "hole_masses_by_direction_mₑ": {"along a": 0.82, "along c": 2.5, "along b": "over 50"}, "hole_density_of_states_mass_mₑ": 3.8, "effective_density_of_valence_states_at_300_K_per_cm3": 1.8e+20, "distance_to_the_next_valence_band_of_its_spin_eV": 0.53}, "ground_state": {"method": "r²SCAN", "program": "dft", "energy_above_hull_meV_per_atom": 64, "magnetic_order": "antiferromagnetic"}, "notes_on_the_results": {"notes": ["Holes: 0.82 mₑ along a, 2.52 along c and 29000 along b, with a harmonic mean of 1.85. Their density-of-states mass, with all bands and valleys, is 3.77 mₑ. At the edge's own wavevector, the next band of its spin lies 0.53 eV lower. Among the states within 0.1 eV of the edge, that vertical distance is no smaller.", "The gap of these bands, 0.42 eV, is well under HSE06's, 2.84, but HSE06 can overstate the gaps of such compounds, so either may be the nearer.", "The magnetic cell is twice as large as the crystal's primitive cell. That folds the bands, so the next band can be the same one, brought from another wavevector.", "The remaining notes are on the crystal's structure and ground state.", "Another structure of this formula, one from the Materials Project in space group Pm-3m, lies 33 meV per atom below the crystal.", "Without a U, the gap in r²SCAN of a compound with moments on an open d shell can be several times too narrow."]}, "run_times": {"this_property": ["r²SCAN single point with band energies, 6 runs (16 atoms, 576 k-points, spin-polarised): from 10 s (bands at 1 k-point) to 28 s (bands at 320 k-points) on 16 vCPUs (AMD EPYC), summing to 2.0 min.", "BoltzTraP2, band interpolation and Boltzmann transport (16 atoms, 4 bands, 510 irreducible k-points): 6 s on 4 vCPUs (Intel Xeon).", "Together these used 33 vCPU-minutes."]}}